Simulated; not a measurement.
{"formula": "NaTl2Cu2F6", "space_group": "C2/m", "property": "band gap", "method": {"name": "HSE06, without phonons or spin–orbit coupling", "program": "dft", "known_error": "In our tests on 44 magnetic insulators of 3d metals, HSE06 missed the measured gap, mostly an edge of absorption, by 0.7 eV on average, and was usually too wide."}, "notes": ["The least direct gap is taken within one spin.", "Spin–orbit coupling, which is left out, may narrow or close this gap.", "In our tests on 202 insulators with thallium, it took 0.15 eV off the gap in the median, and up to 1.0.", "HSE06's band edges were sought on its k-mesh, at points where the ground state's bands lie at or near their edges, and where its own levels pointed to a narrower gap. So a place that symmetry doesn't fix is usually taken from those bands, and is only rough.", "HSE06 with spin–orbit coupling isn't set up here for magnets.", "Coordinates of k are in the reciprocal axes of the conventional cell.", "The remaining notes are on the crystal's structure and ground state.", "Without a U, r²SCAN can turn an insulating oxide or halide with moments into a metal.", "r²SCAN can give a metal moments that are too large, or that the real one lacks, and can choose the wrong order."], "caution": "The crystal's structure or ground state is in some doubt; see the notes after the results.", "structure": {"cell": {"a": 11.068, "b": 5.975, "c": 6.321, "beta": 122.52}, "sites": [["Na", "2a", 0, 0, 0], ["Tl", "4i", 0.2332, 0, 0.6668], ["Cu", "4i", 0.415, 0, 0.2556], ["F", "4i", 0.2396, 0, 0.2276], ["F", "8j", 0.0394, 0.2658, 0.2856]], "relaxed_in": "r²SCAN", "starting_structure": "a calculated one from the Alexandria database"}, "values": {"band_gap_eV": 0.42, "gap_type": "indirect", "valence_top_at": "Γ", "conduction_bottom_at": "near k = (1, 0.2, −0.5)", "least_direct_gap_eV": 0.51, "least_direct_gap_at": "Γ", "band_gap_with_spin_orbit_eV": null, "sizes_of_the_largest_moments_within_atomic_spheres_μB": {"Cu": 0.42}}, "ground_state": {"method": "r²SCAN", "program": "dft", "energy_above_hull_meV_per_atom": 132, "band_gap_eV": 0.0, "band_gap_with_spin_orbit_eV": 0.0, "magnetic_order": "ferromagnetic", "kind_of_order_is_decided_in_this_method": false}, "notes_on_the_results": {"notes": ["Both edges belong to the minority spin.", "The remaining notes are on the crystal's structure and ground state.", "The magnetic order is undecided, since the lowest states are too close to rank with confidence.", "The ground state's Fermi level lies less than 0.1 eV above a gap of about 0.6 eV, with 1 electron between them for every 11 atoms, and less than 0.1 eV below a gap of about 2.1 eV, with 1 hole between them for every 11 atoms."]}, "run_times": {"this_property": ["HSE06 single point with band energies, 3 runs (11 atoms, 100 k-points, spin-polarised): from 44 s to 97 s (both of those: bands at 9 k-points) on 16 vCPUs (Intel Xeon), summing to 3.4 min.", "PBEsol+U single point, 2 runs (11 atoms, 16 k-points, spin-polarised): 6 to 8 s each on 4 vCPUs (Intel Xeon).", "PBEsol+U search for the lowest filling of the orbitals (11 atoms, 16 k-points, spin-polarised, light settings): 45 s on 4 vCPUs (Intel Xeon).", "Together these used 58 vCPU-minutes."]}}